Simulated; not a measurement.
{"formula": "BaGaGe", "space_group": "P6_3/mmc", "property": "surface energy and work function", "of": {"face": "(0 0 0 1)", "termination": "half a plane of Ba, with Ge at 2.40 Å beneath it as cut"}, "method": {"name": "r²SCAN on a slab", "program": "dft", "known_error": "In our r²SCAN tests, work functions were 0.2 eV too low on average and up to 0.7 (37 faces of 16 crystals), and five elements' mean surface energies within 21% of measurement; compounds' are untested."}, "notes": ["Those differ slightly, which adds to the error of any difference between the runs, and can by itself fail a check.", "The surface stress is rough: in our test on one face of a metal, it went from 0.8 to 1.9 N/m with the mesh and the thickness.", "The cut leaves half of one plane on each side, and a face that ends in a whole plane can have very different values.", "The cut breaks 18.5 Ba–Ga (3.74 Å), 18.5 Ba–Ge (3.47 Å) and 12.3 Ba–Ba (4.33 Å) bonds per nm², for the two new faces together.", "The slab is bare and stoichiometric. A learned potential (PET-OMat) chose its cut and starting positions, from which r²SCAN relaxed it. A reconstruction may have been missed, and no other thickness was tried."], "structure": {"cell": {"a": 4.33, "c": 20.593}, "sites": [["Ba", "2a", 0, 0, 0], ["Ba", "2b", 0, 0, 0.25], ["Ga", "4f", "1/3", "2/3", 0.1351], ["Ge", "4f", "1/3", "2/3", 0.6165]], "relaxed_in": "r²SCAN", "starting_structure": "a calculated one from the Materials Project", "slab": {"atoms": 24, "thickness_A": 20.6, "surface_cell": {"a": 4.33, "b": 7.5, "gamma": 90.0}}}, "values": {"surface_energy_J_per_m2": 0.91, "work_function_eV": 1.98, "tensile_surface_stress_averaged_over_directions_N_per_m": 0.4, "outer_atoms_move_out_from_slab_middle_A": {"Ba": -0.27}}, "ground_state": {"method": "r²SCAN", "program": "dft", "energy_above_hull_meV_per_atom": 0, "magnetic_order": "none"}, "notes_on_the_results": {"notes": ["Another cut of this face gives 0.84 J/m², as the mean of its two sides.", "The remaining notes are on the crystal's structure and ground state.", "An estimate puts this formula's other structure higher. It rests on a stored DFT result in the DFT code's r²SCAN+rVV10, shifted by a fit to the scale of the DFT code's r²SCAN. Only the shift depends on a structure that a learned potential relaxed."]}, "run_times": {"this_property": ["The learned potential PET-OMat, first guess at the structure, which DFT may not use (12 atoms): 8 s on 4 vCPUs (Intel Xeon).", "The learned potential PET-OMat, screening and relaxations of candidate slabs, 3 runs (at most 112 atoms): from 25 s (1 face) to 3.8 min (14 faces) on 16 vCPUs, summing to 5.0 min.", "r²SCAN relaxation in a fixed cell, 5 runs (cell with vacuum): from 17 s (12 atoms, 81 k-points, 5 steps) to 2.2 min (36 atoms, 18 k-points, 7 steps) on 16 vCPUs (AMD EPYC), summing to 6.3 min.", "r²SCAN single point, 7 runs: from 12 s (12 atoms, 676 k-points) to 86 s (36 atoms, 39 k-points, cell with vacuum) on 16 vCPUs (AMD EPYC), summing to 6.8 min.", "r²SCAN single point (12 atoms, 169 k-points, cell with vacuum): 38 s on 4 vCPUs (AMD EPYC).", "r²SCAN single point (24 atoms, 104 k-points, cell with vacuum): 85 s on 16 vCPUs (AMD EPYC).", "Together these used 5.3 vCPU-hours.", "These runs were for 5 cuts of its faces together."]}}